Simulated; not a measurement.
{"formula": "Cd2GeO4", "space_group": "Pnma", "property": "an insulator's quasiparticle gap, as photoemission measures it", "method": {"name": "G₀W₀, starting from the crystal as relaxed in r²SCAN", "program": "dft", "settings": {"start": "HSE06"}, "as_run": ["G₀W₀ from HSE06, by the DFT code, on the structure that r²SCAN relaxed in the DFT code, with the screening's full dependence on frequency and without spin–orbit coupling or phonons."], "by_quantity": ["band gap, least direct gap: G₀W₀ from HSE06"], "in_general": "One step of many-body perturbation theory corrects a starting functional's band edges for screened exchange and correlation. Excitons, phonons and spin–orbit coupling, which usually lower absorption edges, are left out. Started from r²SCAN it averaged 0.1 eV above 24 simple solids' measured gaps, and started from HSE06 0.3, scattering by 0.2. From r²SCAN, shallow filled d levels left gaps too narrow, by 1.4 eV in CuCl and 0.5 in ZnO, probably partly because our basis is incomplete. The DFT code calculates the quasiparticle levels. Our own scripts extrapolate them in plane waves and k-points, interpolate the corrections onto the crystal's denser bands, and for heavy atoms may estimate spin–orbit coupling from its effect in r²SCAN."}, "notes": ["G₀W₀ from HSE06, by the DFT code, on the structure that r²SCAN relaxed in the DFT code, with the screening's full dependence on frequency and without spin–orbit coupling or phonons."], "caution": "Some of these results are doubtful; see the notes after them.", "structure": {"cell": {"a": 11.179, "b": 6.597, "c": 5.22}, "sites": [["Cd", "4a", 0, 0, 0], ["Cd", "4c", 0.2197, 0.25, 0.4883], ["Ge", "4c", 0.4017, 0.25, 0.933], ["O", "4c", 0.0471, 0.25, 0.7105], ["O", "4c", 0.4038, 0.25, 0.2668], ["O", "8d", 0.1652, 0.539, 0.2801]], "relaxed_in": "r²SCAN", "starting_structure": "a measured one from the Crystallography Open Database"}, "values": {"band_gap_by_G₀W₀_from_HSE06_in_eV": 3.78, "least_direct_gap_by_G₀W₀_from_HSE06_in_eV": 3.78, "excess_of_the_least_direct_gap_over_the_band_gap_by_G₀W₀_from_HSE06_in_eV": 0}, "notes_on_the_results": {"notes": ["Band gap by G₀W₀: 3.78 eV, direct, at Γ. Other k-points, in another valley or along a flat band, lie so near an edge in energy that whether the gap is direct is too close to tell. Taken at face value, the valence band is 0.01 eV lower at the zone-boundary point k = (0.5, 0, 0) than at Γ. Here k is in the reciprocal axes of the conventional cell.", "In HSE06, G₀W₀'s two edge states lie 2.81 eV apart. With bare exact exchange in place of HSE06's exchange and correlation they would lie 10.8 eV apart, so screening takes back 7.1 eV. The quasiparticles' weights Z are 0.79 at the top and 0.86 at the bottom.", "Convergence: 18 k-points, with the screening and the empty bands cut off at 100 eV, give an unconverged 3.28 eV. Extrapolating the mesh, from 8 and 18 points, changes that by −0.01 eV. Extrapolating the basis, by runs with harder PAW files and cutoffs of up to 260 eV on a coarser mesh, from r²SCAN, and by a remainder that is fitted to higher cutoffs in small cells, changes it by +0.51 eV. The numerical error is about ±0.09 eV, mostly from the basis."], "on_the_method": {"caveats": ["The numerical error is about ±0.09 eV, mostly from the basis."], "uncertainty_of_the_calculation": {"band gap": "0.09 eV"}}}, "run_times": {"this_calculation": ["G₀W₀@HSE06 quasiparticle energies with their ground state (28 atoms, 8 k-points, 1,030 bands, 100 eV screening cutoff): 36 s on 16 vCPUs (AMD EPYC).", "G₀W₀@HSE06 quasiparticle energies with their ground state (28 atoms, 18 k-points, 1,030 bands, 100 eV screening cutoff): 34 s on 60 vCPUs (AMD EPYC).", "G₀W₀@r²SCAN quasiparticle energies with their ground state, 2 runs (28 atoms, 2 k-points): 33 s (1,030 bands, 100 eV screening cutoff) and 87 s (1,096 bands, 105 eV screening cutoff) on 4 vCPUs (Intel Xeon).", "G₀W₀@r²SCAN quasiparticle energies with their ground state (28 atoms, 2 k-points, 2,009 bands, 165 eV screening cutoff): 45 s on 16 vCPUs (Intel Xeon).", "G₀W₀@r²SCAN quasiparticle energies with their ground state (28 atoms, 2 k-points, 3,821 bands, 260 eV screening cutoff): 45 s on 60 vCPUs (AMD EPYC).", "r²SCAN single point with band energies (28 atoms, 24 k-points, bands at 7 k-points): 12 s on 4 vCPUs (AMD EPYC).", "r²SCAN+SOC single point with band energies (28 atoms, 24 k-points, with a search for the band edges over many further k-points): 69 s on 16 vCPUs (AMD EPYC).", "Together these used 2.1 vCPU-hours."]}}